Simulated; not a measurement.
{"formula": "Zr2SnN", "space_group": "P6_3/mmc", "property": "relaxed structure and formation energy", "method": {"name": "r²SCAN", "program": "dft", "known_error": "On compounds other than oxides and halides in our tests, it missed measured formation enthalpies by 0.06 eV per atom and volumes by 1.6% on average. Its competing phases and elements may have used any of our builds. Put on one zero, their energies agreed within 0.13 meV per atom in nine of ten, but about one magnetic run in fifty ended in another state."}, "notes": ["A learned potential took the relaxation's first steps, and DFT finished it. No distortion of lower symmetry was looked for, except any that an order of spins or orbitals brings, so the crystal may be unstable against one.", "The values with spin–orbit coupling rest on a further run, with no atom moved. All the others leave it out.", "The hull is built from a list of measured and predicted phases of these elements, in the same method. Most of those were relaxed by a learned potential and then loosely by DFT, which in a few left the potential's cell as it was.", "In our tests the cohesive energies of 22 transition metals missed by 0.4 eV per atom on average, and a compound carries its elements' errors in proportion.", "The states at the Fermi level are averaged over about 0.1 eV.", "The formation energy is relative to ω-Zr (lower in r²SCAN than its usual form), grey Sn and N₂ molecules.", "Our list of phases has no other structure of this formula, so none was compared."], "values": {"formation_energy_eV_per_atom": -1.22, "energy_above_hull_meV_per_atom": 54, "cohesive_energy_eV_per_atom": 6.08, "band_gap_eV": 0.0, "states_at_fermi_level_per_eV_per_atom": 0.42, "unenhanced_sommerfeld_coefficient_mJ_per_K2_per_mol_of_atoms": 0.99, "density_g_per_cm3": 7.56, "volume_Å3_per_atom": 17.3, "magnetic_order": "none", "formation_energy_with_spin_orbit_eV_per_atom": -1.221, "band_gap_with_spin_orbit_eV": 0.0, "states_at_fermi_level_with_spin_orbit_per_eV_per_atom": 0.42, "dimensions_of_bonding": 3, "is_polar": false, "nearest_neighbours_Å": {"Zr–N": 2.28, "Zr–Sn": 3.07}, "neighbours": {"Zr": "3 N at 2.28 Å, 3 Sn at 3.07 Å and 9 Zr (3 at 3.15 and 6 at 3.30 Å)", "Sn": "6 Zr at 3.07 Å and 6 Sn at 3.30 Å [anticuboctahedron]", "N": "6 Zr at 2.28 Å [NZr₆ octahedron]"}, "lowest_mixture_of_other_formulas": [{"formula": "ZrN", "space_group": "P6_3/mmc", "share_of_atoms": 0.5, "formation_energy_eV_per_atom": -1.953, "structure_is_from": "our own calculations"}, {"formula": "Zr5Sn4", "space_group": "P6_3/mcm", "share_of_atoms": 0.375, "formation_energy_eV_per_atom": -0.65, "structure_is_from": "the Materials Project"}, {"formula": "ZrSn2", "space_group": "Fddd", "share_of_atoms": 0.125, "formation_energy_eV_per_atom": -0.434, "structure_is_from": "the Materials Project"}], "energy_above_that_mixture_meV_per_atom": 54}, "structure": {"cell": {"a": 3.305, "c": 14.63}, "sites": [["Zr", "4f", "1/3", "2/3", 0.5857], ["Sn", "2c", "1/3", "2/3", 0.25], ["N", "2a", 0, 0, 0]], "relaxed_in": "r²SCAN", "before_relaxation": {"source": "a calculated one, made by putting other elements into a structure from the Materials Project or the Crystallography Open Database and relaxing it with the learned potential PET-OMat", "space_group": "P6_3/mmc", "cell": {"a": 3.331, "c": 14.52}, "sites": [["Zr", "4f", "1/3", "2/3", 0.5855], ["Sn", "2c", "1/3", "2/3", 0.25], ["N", "2a", 0, 0, 0]]}}, "notes_on_the_results": {"notes": ["Through its 3 N, Zr shares edges with 3 Zr, and corners with 9 Zr (Zr–N–Zr 93 to 180°). That count leaves out Sn.", "The ZrN in the mixture lies 16 meV per atom below a measured form, which is in space group Fm-3m (COD 1538058).", "No lower state came from starting with parallel spins."]}, "run_times": {"relaxation_and_ground_state": ["r²SCAN single point, 5 runs (8 atoms): from 4 s (363 k-points, light settings) to 15 s (363 k-points, spin-polarised, light settings) on 4 vCPUs, summing to 41 s.", "r²SCAN relaxation, 2 runs (8 atoms, 5 steps): 15 s (363 k-points) and 19 s (900 k-points) on 4 vCPUs (Intel Xeon Platinum 8488C).", "r²SCAN single point with band energies (8 atoms, 432 k-points, bands at 150 k-points): 25 s on 4 vCPUs (Intel Xeon Platinum 8488C).", "r²SCAN single point with density of states (8 atoms, 162 k-points, 1,296-point k-mesh for the density of states): 9 s on 4 vCPUs (Intel Xeon 6975P-C).", "r²SCAN+SOC single point with density of states (8 atoms, 162 k-points, 1,296-point k-mesh for the density of states): 20 s on 4 vCPUs (AMD EPYC 9R45).", "Together these used 8.6 vCPU-minutes."]}}